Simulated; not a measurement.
{"formula": "ScTiIr", "space_group": "P-62m", "property": "Bader charges", "method": {"name": "r²SCAN, with Bader's analysis of the density", "program": "our DFT code", "known_error": "In our tests on over 100 crystals, our DFT code's and VASP's mean charges of an element differed by 0.01 e in the median, and by about 0.3 e at most, in perchlorates, where our DFT code's match a calculation with all the electrons."}, "notes": ["Sites are numbered by element in the order of the structure's list, and are given only where an element's atoms differ by 0.05 e or more.", "A Bader charge is not an oxidation state: in a salt it's usually smaller, and in an alloy it also counts how the atoms share the space.", "Our own script averages the atoms' charges, and gives any maximum of the density on a bond between two like atoms of a non-metal or metalloid to those atoms.", "Electrons between the atoms, as in an electride, count as an atom's unless the density has a maximum there.", "The values leave out spin–orbit coupling."], "caution": "The crystal's structure or ground state is in some doubt; see the notes after the results.", "structure": {"cell": {"a": 6.556, "c": 4.37}, "sites": [["Sc", "3f", 0.4233, 0, 0], ["Ti", "3g", 0.7483, 0, 0.5], ["Ir", "1a", 0, 0, 0], ["Ir", "2d", "1/3", "2/3", 0.5]], "relaxed_in": "r²SCAN", "starting_structure": "a calculated one from the Alexandria database"}, "values": {"mean_charges_e": {"Sc": 1.59, "Ti": 1.25, "Ir": -2.84}, "charges_of_unlike_sites_e": {"Ir1": -3.13, "Ir2": -2.7}, "mean_basin_volumes_Å3": {"Sc": 11.2, "Ti": 11.2, "Ir": 31.9}}, "ground_state": {"method": "r²SCAN", "program": "our DFT code", "energy_above_hull_meV_per_atom": 49, "magnetic_order": "none"}, "notes_on_the_results": {"notes": ["The remaining notes are on the crystal's structure and ground state.", "The crystal lies 49 meV per atom above another structure of this formula, one built by analogy with a form of ScIrGe, in space group Pnma."]}, "run_times": {"this_property": ["Our DFT code, r²SCAN single point with Bader charges (9 atoms, 704 k-points): 47 s on 4 vCPUs (Intel Xeon)."]}}